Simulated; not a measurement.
{"formula": "Pd6CuGa5", "space_group": "P2/m", "property": "optical response and colour of a metal", "method": {"name": "r²SCAN", "program": "dft", "known_error": "In our tests on 21 metals, its reflectance near 633 nm missed the measured one by 4 percentage points in the median, but by 19 to 28 in copper, TiN and AuAl₂, and in an earlier test by 38 in VN."}, "notes": ["The spectrum is that of independent particles, without local fields or spin–orbit coupling. The free electrons' damping isn't calculated, but taken as 0.1 eV. The transitions between bands are smeared by 0.1 eV, and their lifetimes, which would smooth peaks and dips, are left out.", "A reflectance is a flat surface's at normal incidence, and the colour is that of its mirror reflection in daylight. They and ε are means over polarisations. The film is free-standing and has that mean ε, and the sunlight is AM1.5G. The sphere is far smaller than the wavelength, and a value for a range is a mean over photon energy.", "The lowest plasmon is taken as the first energy at which ε₁ rises through zero with an ε₂ under 2, or under 5 if that zero is sharp. The strongest peak of energy loss can lie far higher. Over 8 eV ε₁ often grazes zero, so the plasmon can be many eV wide, and another zero could have counted. Its energy hasn't been tested against measurement."], "values": {"unscreened_plasma_energy_of_free_electrons_eV": 7.06, "least_unscreened_plasma_energy_over_polarisations_eV": 6.9, "polarisation_of_plasmon_and_onset": "none, as they are those of the mean ε", "lowest_plasmon_eV": 13.41, "interband_onset_eV": null, "reflectance_percent": {"450 nm": 35, "550 nm": 48, "633 nm": 64, "650 nm": 67}, "permittivity_at_633_nm": {"ε1": -6.6, "ε2": 6.1}, "interband_ε2": {"0.5 eV": 58, "0.75 eV": 19, "1 eV": 7.7, "1.25 eV": 4.4, "1.5 eV": 3.8, "2 eV": 5.5, "3 eV": 7.7, "5 eV": 6.7}, "plasmonic_quality_−ε1/ε2_at_633_nm": 1.1, "colour_CIELAB": {"L*": 76, "a*": 7, "b*": 16, "C*": 18}, "sunlight_absorbed_by_an_opaque_piece_percent": 29, "daylight_through_a_10_nm_film_percent": 51, "width_of_hyperbolic_range_eV": 0.0, "absorption_of_a_small_sphere_in_water_um2_per_um3": {"400 to 700 nm": 32, "700 to 1350 nm": 3.1}, "mean_interband_ε2_from_800_to_2500_nm": 14}, "structure": {"cell": {"a": 4.294, "b": 6.146, "c": 6.809, "beta": 107.99}, "sites": [["Pd", "2i", 0, 0.2617, 0], ["Pd", "4o", 0.3286, 0.248, 0.6595], ["Cu", "1d", 0.5, 0, 0], ["Ga", "1e", 0.5, 0.5, 0], ["Ga", "2m", 0.1587, 0, 0.3145], ["Ga", "2n", 0.1688, 0.5, 0.3354]], "relaxed_in": "r²SCAN", "starting_structure": "a calculated one from the Alexandria database"}, "ground_state": {"method": "r²SCAN", "program": "dft", "energy_above_hull_meV_per_atom": 68, "magnetic_order": "none"}, "notes_on_the_results": {"notes": ["The free electrons' plasma energy is 7.06 eV (7.2 at 6° from a, 7.1 along b and 6.9 nearly perpendicular to the ab plane). The mean ε₁ first rises through zero at 2.65 eV, but with an ε₂ of 6.8 that is too damped to count as a plasmon. The lowest zero that is sharp, or has little loss, is the plasmon at 13.41 eV.", "Up to 8 eV, the mean ε₂ of the transitions between bands has local peaks of 8.0 at 3.2 eV and 8.1 at 6.2 eV. It is already over 1 at 0.3 eV, the lowest energy that is looked at, so no onset is given. A clear window, in which it stays under 1 just above the plasmon, is looked for only where the plasmon lies under 5 eV.", "At 633 nm, depending on the polarisation, the reflectance runs from 62 to 67%, a contrast of 5 points.", "Between 0.5 and 5 eV, a small sphere of it in water absorbs with its most prominent peak at 2.25 eV, where its cross-section for each volume is 37 μm² per μm³ and ε is −3.2 + 6.1i for the polarisation that absorbs most. The sphere's plasmon needs ε₁ near −3.5 and a small ε₂.", "From 6.35 eV to 6.65 eV, ε₁ is negative for one polarisation and positive for another, and that is the widest of several such stretches. But to count as hyperbolic it has to be larger in size than ε₂ in both, and no such range is 0.05 eV wide. Within that stretch it comes nearest at 6.56 eV, where ε is −0.15 + 6.9i at 10° from a and 0.14 + 7.0i along b.", "The remaining notes are on the crystal's structure and ground state.", "The crystal's structure is within 0.1 Å of space group Cmmm."]}, "run_times": {"this_property": ["r²SCAN single point with independent-particle optics (12 atoms, 350 k-points, 175-point k-mesh for the optics, 182 bands, k·p interpolation between the k-points): 39 s on 16 vCPUs (AMD EPYC)."]}}